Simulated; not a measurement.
{"formula": "Sr3TeSe2", "space_group": "P-3m1", "property": "Seebeck coefficient against doping and temperature", "of": {"carriers": "electrons"}, "method": {"name": "Boltzmann equation at a constant relaxation time, on HSE06's bands with spin–orbit coupling, as our own script fitted them to its levels and r²SCAN's", "program": "The DFT code and BoltzTraP2 26.3.1", "known_error": "In our only tests with gaps over 1 eV in r²SCAN, on three oxides and TiCoSb, whose gaps reach 2.2 eV, it fell short of all 14 measured coefficients, typically by a third. Our checks add no k-points between the lines that a note describes, so a value can occasionally be off by several times what they show, above all where many bands cross near an edge, as in a supercell."}, "notes": ["Each mass is that of one parabolic band with as many electrons and the same conductivity or Seebeck coefficient.", "The values without an axis are for grains of all orientations side by side.", "While one sign of carrier conducts, the coefficient depends on how the relaxation time changes with energy, and not on its length. The second set of values has scattering in proportion to the density of states, which in doped crystals missed measurements by more, nearly always falling short, and sometimes had the wrong sign.", "The highest power factor is sought among the dopings of 10¹⁷ to 10²¹ per cm³ that give the coefficient the carriers' own sign, and leave the Fermi level within 0.5 eV of the gap.", "Doping only moves the Fermi level in the static crystal's bands, which is crude at 10²¹ per cm³. Phonon drag and polarons are left out, and whether the crystal can be so doped or so heated isn't calculated.", "The remaining notes are on the crystal's structure and ground state.", "The gap in r²SCAN+rVV10 is typically 20 to 30% too narrow, by our tests.", "With spin–orbit coupling a gap in r²SCAN+rVV10 is usually too narrow, so it needn't be nearer the real one than the gap without."], "structure": {"cell": {"a": 4.51, "c": 11.07}, "sites": [["Sr", "1a", 0, 0, 0], ["Sr", "2d", "1/3", "2/3", 0.3195], ["Te", "1b", 0, 0, 0.5], ["Se", "2d", "1/3", "2/3", 0.8403]], "relaxed_in": "r²SCAN+rVV10", "starting_structure": "a calculated one from the Open Quantum Materials Database"}, "values": {"net_doping_per_cm3": [1e+18, 1e+19, 1e+20, 1e+21], "seebeck_coefficient_microvolt_per_K": {"300 K": [-484, -288, -116, -29], "600 K": [-573, -376, -188, -58], "900 K": [-626, -429, -236, -83]}, "seebeck_coefficient_with_scattering_by_density_of_states_microvolt_per_K": {"300 K": [-440, -246, -84, -17], "600 K": [-527, -330, -147, -35], "900 K": [-578, -381, -191, -53]}, "seebeck_coefficient_by_axis_microvolt_per_K": {"a": {"300 K": [-484, -288, -116, -29], "600 K": [-573, -376, -188, -58], "900 K": [-626, -429, -236, -84]}, "c": {"300 K": [-484, -289, -116, -29], "600 K": [-574, -376, -188, -57], "900 K": [-626, -428, -236, -80]}}, "conductivity_over_relaxation_time_1e18_per_ohm_m_s": {"300 K": [0.076, 0.75, 7.4, 66], "600 K": [0.074, 0.74, 7.3, 66], "900 K": [0.072, 0.72, 7.1, 65]}, "conductivity_over_relaxation_time_by_axis_1e18_per_ohm_m_s": {"a": {"300 K": [0.076, 0.76, 7.5, 66], "600 K": [0.074, 0.74, 7.3, 66], "900 K": [0.072, 0.72, 7.1, 66]}, "c": {"300 K": [0.075, 0.74, 7.4, 65], "600 K": [0.073, 0.73, 7.2, 65], "900 K": [0.071, 0.71, 7.0, 64]}}, "fermi_level_above_the_conduction_band_bottom_eV": {"300 K": [-0.08, -0.02, 0.08, 0.37], "600 K": [-0.22, -0.09, 0.05, 0.36], "900 K": [-0.37, -0.19, 0.01, 0.35]}, "conductivity_mass_in_electron_masses": {"300 K": [0.37, 0.37, 0.38, 0.43], "600 K": [0.38, 0.38, 0.39, 0.43], "900 K": [0.39, 0.39, 0.4, 0.43]}, "seebeck_mass_in_electron_masses": {"300 K": [0.93, 0.93, 0.93, 0.98], "600 K": [0.93, 0.93, 0.93, 0.98], "900 K": [0.93, 0.93, 0.94, 0.96]}, "highest_power_factor_over_relaxation_time_1e10_W_per_m_K2_s": {"300 K": 10, "600 K": 27, "900 K": 50}, "doping_at_that_power_factor_per_cm3": {"300 K": 8e+19, "600 K": 2e+20, "900 K": 4e+20}, "seebeck_coefficient_at_that_power_factor_microvolt_per_K": {"300 K": -133, "600 K": -136, "900 K": -135}, "gap_of_these_bands_eV": 2.26}, "ground_state": {"method": "r²SCAN+rVV10", "program": "dft", "energy_above_hull_meV_per_atom": 15, "magnetic_order": "none"}, "notes_on_the_results": {"notes": ["The bands are r²SCAN's, corrected by a fit to HSE06's own levels at 38 k-points. Near the edges the fit misses a point that is left out of it by about 1 meV, on average.", "The bands have a gap of 2.26 eV, against a gap of 1.93 eV in r²SCAN with spin–orbit coupling.", "Within 0.3 eV of their bottom, the conduction bands have minima at M (3 valleys). Valleys with a barrier of under 15 meV between them count as one. Where two bands cross, the interpolation can make the crossing look like a valley.", "The sums count the calculated bands' states within 1.2 eV of the band edges, with BoltzTraP2's limit on the Fermi function's argument (fd._FD_XMAX) set to 60. For the second set, our script finds the mean squared velocity at each energy in bins of 0.005 meV, on up to eight randomly shifted k-meshes.", "BoltzTraP2 interpolated the bands from 459 k-points that symmetry leaves distinct, and misses further points near the edges by about 1 meV. The crystal's lattice planes lie up to 11.1 Å apart, so each k-point near a band edge was put on a line of 12 across the zone, at right angles to those planes. As a check, the sums were repeated with lines of half as many, and with a Fourier series that is smoother from one line to the next, each time with other random shifts. That changes the given tables of Seebeck coefficients and conductivities by 3% or less, with a coefficient's size taken as at least 86 μV/K and at most 500."]}, "run_times": {"this_property": ["r²SCAN single point, 2 runs (6 atoms): 6 s (50 k-points) and 12 s (243 k-points) on 4 vCPUs (AMD EPYC).", "r²SCAN single point with band energies, 2 runs (6 atoms, 50 k-points): 9 s (bands at 20 k-points) and 10 s (bands at 52 k-points) on 4 vCPUs (AMD EPYC).", "r²SCAN+SOC single point with band energies, 3 runs (6 atoms, 50 k-points): from 14 s (bands at 31 k-points) to 31 s (bands at 110 k-points) on 16 vCPUs (Intel Xeon), summing to 67 s.", "r²SCAN+SOC single point with band energies, 2 runs (6 atoms, 50 k-points): 17 s (bands at 4 k-points) and 22 s (bands at 7 k-points) on 4 vCPUs (Intel Xeon).", "Gaussian-process model of a hybrid's correction to the bands, 3 runs: 1 to 2 s each on 4 vCPUs (AMD EPYC), summing to 5 s.", "HSE06+SOC single point with band energies, 2 runs (6 atoms, 36 k-points, light settings): 1.8 min (bands at 13 k-points) and 2.4 min (bands at 18 k-points) on 16 vCPUs (Intel Xeon).", "r²SCAN+SOC single point with band energies, 2 runs (6 atoms, 50 k-points, bands at 138 k-points): 77 to 94 s each on 16 vCPUs (Intel Xeon).", "BoltzTraP2, band interpolation and Boltzmann transport, 3 runs (6 atoms, 5 bands): from 9 s to 10 s (both of those: 459 irreducible k-points) on 4 vCPUs (AMD EPYC), summing to 28 s.", "BoltzTraP2, band interpolation and search for valleys (6 atoms, 5 bands, 189 irreducible k-points): 3 s on 4 vCPUs (AMD EPYC).", "Together these used 2.3 vCPU-hours."]}}